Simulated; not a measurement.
{"film": "amorphous HfAl₂O₅", "gas": "He", "method": "Plane-wave PAW DFT in VASP 6.6.1, at Γ, in fixed periodic cells with one neutral molecule or atom of the gas. The learned potential PET-MAD-S 1.6, with D3, proposed the sites and paths, and chose the optimiser's steps. Any structure here was then relaxed on r²SCAN+rVV10's own forces, with a cutoff of 400 eV and VASP's standard PAW datasets for most non-metals. Those settings also gave the vibrations, and leave multiple bonds such as N₂'s about 1% too long. Energies are single points at those structures, with more accurate datasets and a cutoff of 600 eV, in r²SCAN+rVV10, rev-vdW-DF2, PBE0-D3(BJ) and r²SCAN. The last lacks long-range dispersion, and any of them may prefer another site or path than the first's. Spin is assumed to be absent. Energies have no zero-point or thermal term, unless they say so.", "cells": "The film is modelled by 6 periodic cells, with no surface, which were chosen from 8 for a low energy and a wide gap. First the learned potential PET-MAD-S 1.6 quenched them from the melt at a median of about 70 K/ps, with springs to keep hot anions from pairing. r²SCAN, in an earlier build of our DFT code, then aged each by keeping whichever of over 100 local disturbances lowered it, and r²SCAN+rVV10 relaxed it to zero stress. This case tried 5 of them, with their atoms relaxed again in VASP.", "check_against_measurements": "This case has no verdict of its own. r²SCAN+rVV10's medians, with zero-point energy, were compared with measurements by marks that were set beforehand. For He, Ne, H₂, O₂, Ar and N₂ in plain, melt-quenched amorphous SiO₂ they're 0.07 eV from silica glass's heats of solution on average, and five bind too strongly. That passes the mark of 0.1 eV, but is 64% of their mean size, so it shows little more than that they're small. SiO₂ of ordinary density that was built by bond switching does the same.", "known_errors": "These are in r²SCAN+rVV10, with percentages of the values' mean size. A case's cells scatter by 0.12 eV (33%) on average, as a standard deviation, so a median of five is itself rough. In cells of 22 films, nearly all of light elements, eight k-points, relaxing at the final settings, or single points in a second code (our DFT code) each moved the value by at most 0.006 eV (under 2%) on average, as did eight copies of the cell with one molecule, in the learned potential. A harder search from another seed found a site more than 0.05 eV lower in 1 of 30 cells, by 0.38 eV (57% of that one).", "film_alone": {"atoms_in_a_cell": {"Al": 28, "Hf": 14, "O": 70}, "density_g_per_cm3": 5.81, "median_gap_at_Γ_eV": {"r²SCAN+rVV10": 4.54, "rev-vdW-DF2": 3.98, "PBE0-D3(BJ)": 6.43, "r²SCAN": 4.63}}, "definitions": "A cell's energy of solution is that of moving one molecule or atom from the vacuum to the lowest site found in that cell, and is negative where it binds. The gas has to stay whole, with no new covalent bond, though it may bind to a metal's ion, and H₂O, NH₃, HF and H₂ to any cation. The potential relaxed it from dozens of starts in each cell, and r²SCAN+rVV10 from the lowest few of those. A real film also has rare sites that cells so small lack, which could hold the first of a gas more tightly. The gas's vibrations are harmonic, with the film held. One whose force constant is negative or under 0.05 eV/Å² is listed as soft, and is raised to that wherever it's used. The film's strain energy is that of its atoms as they stand, with the gas taken away, minus the relaxed film's. Two of the film's atoms count as bonded up to 0.33 Å beyond their covalent radii's sum, but not a metal to a metal, Si or Ge, nor two cations that only share an edge. A bond is listed as broken or made only if their distance also changes by more than 0.5 Å.", "cells_with_a_value": 5, "median_energy_of_solution_eV": {"r²SCAN+rVV10": 0.27, "rev-vdW-DF2": 0.34, "PBE0-D3(BJ)": 0.27, "r²SCAN": 0.33}, "methods_with_dispersion_agree": {"on_the_sign": true, "spread_eV": 0.07, "as_a_percent_of_r²SCAN+rVV10's": 26}, "r²SCAN+rVV10's_median_with_the_gas's_zero-point_energy_eV": 0.33, "by_cell": {"cell 1": {"energy_above_the_free_gas_eV": {"r²SCAN+rVV10": 0.39, "rev-vdW-DF2": 0.49, "PBE0-D3(BJ)": 0.35, "r²SCAN": 0.44}, "r²SCAN+rVV10": {"zero-point_energy_above_the_free_gas's_eV": 0.06, "gas's_wavenumbers_per_cm": [290, 330, 430], "nearest_contacts_Å": "He···O 2.31, He···O 2.40, He···O 2.41, He···O 2.44, He···O 2.48, He···Al 2.87", "gas's_Bader_charge": -0.04, "from_its_centre_to_the_untouched_film's_nearest_atom_Å": 2.24, "film's_largest_move_Å": "O 0.15", "film's_strain_energy_eV": 0.05, "film's_bonds_changed": "none", "film's_atoms_within_4_Å_of_that_centre": "O -0.78 2.04 -0.76; O -1.67 -0.92 1.46; O 0.25 -1.53 -1.85; O 2.07 1.24 0.39; O 0.97 -1.86 1.33; Al 0.92 2.30 -1.45; Hf 1.81 -2.15 -0.64; O 0.81 1.02 -2.63; O -0.08 1.42 2.60; Al -2.45 1.57 -0.88; Hf 1.73 0.80 2.37; Al -0.67 -2.64 1.59; Al -2.80 -1.50 0.14; Hf -1.87 0.65 2.62; Al -1.01 -2.75 -1.52; O -1.63 -2.90 0.12; Al 1.02 -0.60 -3.18; O 2.64 -0.61 -2.04; O -2.74 1.82 1.17; O -3.50 0.15 -0.39; O 3.37 -1.24 0.31; O -2.69 -1.82 -1.74; Hf 3.75 0.65 -0.56; Al -1.19 3.76 -0.34"}}, "cell 2": {"energy_above_the_free_gas_eV": {"r²SCAN+rVV10": 0.27, "rev-vdW-DF2": 0.34, "PBE0-D3(BJ)": 0.26, "r²SCAN": 0.33}, "r²SCAN+rVV10": {"zero-point_energy_above_the_free_gas's_eV": 0.06, "gas's_wavenumbers_per_cm": [230, 330, 420], "nearest_contacts_Å": "He···O 2.41, He···O 2.46, He···O 2.50, He···O 2.58, He···O 2.59, He···Al 2.61", "gas's_Bader_charge": -0.04, "from_its_centre_to_the_untouched_film's_nearest_atom_Å": 2.37, "film's_largest_move_Å": "O 0.07", "film's_strain_energy_eV": 0.02, "film's_bonds_changed": "none", "film's_atoms_within_4_Å_of_that_centre": "O 2.04 -1.27 0.15; O 1.79 1.52 -0.75; O -1.37 0.78 -1.94; O -2.45 -0.80 -0.06; O -1.65 1.37 1.44; Al -1.68 -1.46 1.36; O -0.04 -1.71 1.98; Al -1.90 -0.89 -1.72; O 1.46 0.67 2.22; Al -0.08 1.62 2.35; Al 2.79 0.11 -0.70; Al 1.77 -1.19 2.05; O -0.75 -2.13 -1.95; Hf -2.31 2.06 -0.45; O -0.75 3.21 -0.45; Al -0.27 1.21 -3.23; Al 1.93 -3.01 -0.08; Hf 1.08 3.28 -1.15; O 0.83 -0.20 -3.60; O 0.32 -3.86 -0.01; O -2.61 -0.93 2.71; O -1.99 -3.17 1.17; O -0.85 0.81 3.76; O 3.13 -0.20 -2.38; Al 0.42 -2.17 -3.33"}}, "cell 3": {"energy_above_the_free_gas_eV": {"r²SCAN+rVV10": 0.26, "rev-vdW-DF2": 0.31, "PBE0-D3(BJ)": 0.27, "r²SCAN": 0.33}, "r²SCAN+rVV10": {"zero-point_energy_above_the_free_gas's_eV": 0.06, "gas's_wavenumbers_per_cm": [280, 330, 370], "nearest_contacts_Å": "He···O 2.44, He···O 2.44, He···O 2.51, He···O 2.56, He···Hf 2.62, He···O 2.62", "gas's_Bader_charge": -0.03, "from_its_centre_to_the_untouched_film's_nearest_atom_Å": 2.35, "film's_largest_move_Å": "O 0.10", "film's_strain_energy_eV": 0.03, "film's_bonds_changed": "none", "film's_atoms_within_4_Å_of_that_centre": "O -1.35 0.53 1.96; O -0.90 -1.73 -1.48; O 2.20 0.97 0.74; O 0.04 1.91 -1.70; Hf 0.89 2.46 0.03; O 0.99 -1.12 2.16; O 1.99 -1.66 -0.43; O 1.44 -0.11 -2.27; Al 0.87 -1.83 -1.95; Al -2.15 -1.89 -0.25; O -1.33 2.56 0.18; Al -0.72 -1.25 2.64; O -3.03 -0.35 -0.48; O -1.96 -2.00 1.58; Al -1.72 2.27 -1.56; O 0.59 2.50 2.08; Al 2.04 -2.28 1.25; Hf 3.12 0.07 -1.14; Al 2.41 0.16 2.31; Hf -3.06 1.06 1.01; Al -0.23 1.27 3.20; Al 0.59 1.12 -3.24; O 2.75 2.27 -1.02; O -2.24 1.22 -2.88; O 0.78 -3.61 1.42"}}, "cell 4": {"energy_above_the_free_gas_eV": {"r²SCAN+rVV10": 0.29, "rev-vdW-DF2": 0.34, "PBE0-D3(BJ)": 0.28, "r²SCAN": 0.35}, "r²SCAN+rVV10": {"zero-point_energy_above_the_free_gas's_eV": 0.06, "gas's_wavenumbers_per_cm": [210, 300, 440], "nearest_contacts_Å": "He···O 2.36, He···O 2.40, He···O 2.45, He···O 2.55, He···Al 2.57, He···O 2.66", "gas's_Bader_charge": -0.03, "from_its_centre_to_the_untouched_film's_nearest_atom_Å": 2.28, "film's_largest_move_Å": "O 0.08", "film's_strain_energy_eV": 0.02, "film's_bonds_changed": "none", "film's_atoms_within_4_Å_of_that_centre": "O 0.88 -1.47 1.62; O -1.02 2.13 0.42; O 0.62 1.38 -1.92; O -1.93 -1.68 -0.01; Al 0.25 -0.24 -2.55; O 0.51 -1.86 -1.83; O 1.96 1.57 1.19; Al -0.77 2.37 -1.30; O -1.48 -0.51 -2.50; Al -1.27 -2.19 -1.61; Al 0.35 2.52 1.69; Hf -0.67 -2.77 1.26; Hf 1.98 0.00 2.53; O 0.30 1.21 2.97; O 3.34 -0.91 1.04; O -1.92 -1.80 2.66; Al 2.43 -2.54 1.30; Al -2.27 2.70 1.57; O -2.26 2.12 -2.33; O 2.81 -2.71 -0.51; Al 3.72 -1.07 -0.74; O -3.79 -0.03 -1.08; Al 3.38 2.05 0.27"}}, "cell 5": {"energy_above_the_free_gas_eV": {"r²SCAN+rVV10": 0.14, "rev-vdW-DF2": 0.19, "PBE0-D3(BJ)": 0.14, "r²SCAN": 0.2}, "r²SCAN+rVV10": {"zero-point_energy_above_the_free_gas's_eV": 0.05, "gas's_wavenumbers_per_cm": [90, 290, 360], "nearest_contacts_Å": "He···O 2.51, He···O 2.52, He···O 2.56, He···O 2.57, He···O 2.73, He···Al 2.84", "gas's_Bader_charge": -0.03, "from_its_centre_to_the_untouched_film's_nearest_atom_Å": 2.44, "film's_largest_move_Å": "O 0.07", "film's_strain_energy_eV": 0.02, "film's_bonds_changed": "none", "film's_atoms_within_4_Å_of_that_centre": "O -1.97 1.20 0.97; O 1.34 2.06 0.55; O -0.29 -1.67 -1.91; O 2.28 -1.05 -0.59; O -1.70 -2.04 0.62; Al -2.56 -0.55 1.10; O 0.90 -2.01 1.92; O 1.51 1.53 -2.08; Hf 1.62 -1.12 -2.37; Al 2.09 -2.32 0.56; Al -2.13 2.38 -0.34; O -0.80 2.77 -1.43; O -1.90 -0.39 2.78; Al -0.70 -2.71 1.96; Hf 1.92 1.66 2.31; Al -1.60 1.33 2.74; O 0.01 1.99 2.98; Hf -1.14 -3.32 -1.10; O 0.96 -3.58 -0.30; Hf 1.12 3.49 -0.75; Hf -0.05 1.94 -3.31; O -1.81 0.78 -3.32; O 0.48 -0.10 -3.87; O -3.43 1.53 -1.23"}}}, "run_times": ["r²SCAN+rVV10 relaxation and vibrations of the free gas, in VASP (1 atoms): 45 s on 16 vCPUs (AMD EPYC).", "single points in r²SCAN+rVV10, then rev-vdW-DF2, then r²SCAN, then PBE0-D3(BJ), in VASP, 16 runs (1 to 113 atoms): 185 to 2,718 s each on 16 vCPUs (AMD EPYC, Intel Xeon).", "r²SCAN+rVV10 relaxation of the film alone, in VASP, 10 runs (112 atoms): 220 to 990 s each on 16 vCPUs (AMD EPYC, Intel Xeon).", "the search for sites and paths with the learned potential PET-MAD-S 1.6, 5 runs (113 atoms): 888 to 2,819 s each on 16 vCPUs (AMD EPYC, Intel Xeon).", "r²SCAN+rVV10 relaxation of the gas at a site, in VASP, 20 runs (113 atoms): 133 to 558 s each on 16 vCPUs (AMD EPYC, Intel Xeon).", "r²SCAN+rVV10 search for the saddle at a top, in VASP, 22 runs (113 atoms): 316 to 788 s each on 16 vCPUs (AMD EPYC, Intel Xeon).", "r²SCAN+rVV10 relaxations from both sides of the highest top, in VASP, 5 runs (113 atoms): 953 to 1,923 s each on 16 vCPUs (AMD EPYC).", "single points in r²SCAN+rVV10, in VASP, 10 runs (112 atoms): 253 to 585 s each on 16 vCPUs (AMD EPYC, Intel Xeon).", "r²SCAN+rVV10 vibrations of the gas in the held film, in VASP, 10 runs (113 atoms): 279 to 820 s each on 16 vCPUs (AMD EPYC, Intel Xeon)."]}